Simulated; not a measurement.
{"formula": "NaCu3TiTe4", "space_group": "P-43m", "property": "relaxed structure and formation energy", "method": {"name": "r²SCAN+rVV10", "program": "dft"}, "notes": ["A learned potential took the relaxation's first steps, and DFT finished it. No distortion of lower symmetry was looked for, except any that an order of spins or orbitals brings, so the crystal may be unstable against one.", "The values with spin–orbit coupling rest on a further run, with no atom moved. All the others leave it out.", "The hull is built from a list of measured and predicted phases of these elements, in the same method. Most of those were relaxed by a learned potential and then loosely by DFT, which in a few left the potential's cell as it was.", "In our tests the cohesive energies of 22 transition metals missed by 0.4 eV per atom on average, and a compound carries its elements' errors in proportion.", "The formation energy is relative to bcc Na, fcc Cu, ω-Ti (lower in r²SCAN+rVV10 than its usual form) and trigonal Te.", "Our list of phases has no other structure of this formula, so none was compared.", "r²SCAN+rVV10 puts Cu's and Ag's filled d levels too high, so such a compound's gap is typically 0.6 to 1.1 eV too narrow, and can close."], "structure": {"cell": {"a": 6.218}, "sites": [["Na", "1a", 0, 0, 0], ["Cu", "3c", 0, 0.5, 0.5], ["Ti", "1b", 0.5, 0.5, 0.5], ["Te", "4e", 0.2619, 0.2619, 0.2619]], "relaxed_in": "r²SCAN+rVV10", "before_relaxation": {"source": "a calculated one from the Open Quantum Materials Database", "space_group": "P-43m", "cell": {"a": 6.254}, "sites": [["Na", "1a", 0, 0, 0], ["Cu", "3c", 0, 0.5, 0.5], ["Ti", "1b", 0.5, 0.5, 0.5], ["Te", "4e", 0.2622, 0.2622, 0.2622]]}}, "values": {"formation_energy_eV_per_atom": -0.46, "energy_above_hull_meV_per_atom": 62, "cohesive_energy_eV_per_atom": 3.62, "band_gap_eV": 1.29, "gap_is_direct": false, "least_direct_gap_eV": 1.59, "density_g_per_cm3": 5.33, "volume_Å3_per_atom": 26.72, "magnetic_order": "none", "formation_energy_with_spin_orbit_eV_per_atom": -0.452, "band_gap_with_spin_orbit_eV": 1.22, "least_direct_gap_with_spin_orbit_eV": 1.58, "dimensions_of_bonding": 3, "is_polar": false, "nearest_neighbours_Å": {"Ti–Te": 2.56, "Cu–Te": 2.65, "Na–Te": 2.82}, "neighbours": {"Na": "4 Te at 2.82 Å [NaTe₄ tetrahedron]", "Cu": "4 Te at 2.65 Å and 2 Ti at 3.11 Å [CuTe₄ tetrahedron, angles 104 to 112°]", "Ti": "4 Te at 2.56 Å and 6 Cu at 3.11 Å [TiTe₄ tetrahedron]", "Te": "1 Ti at 2.56 Å, 3 Cu at 2.65 Å and 1 Na at 2.82 Å"}, "lowest_mixture_of_other_formulas": [{"formula": "Cu2TiTe3", "space_group": "C2/m", "share_of_atoms": 0.667, "formation_energy_eV_per_atom": -0.485, "structure_is_from": "the Materials Project"}, {"formula": "Na3Cu4Te4", "space_group": "Pbam", "share_of_atoms": 0.244, "formation_energy_eV_per_atom": -0.514, "structure_is_by_analogy": true}, {"formula": "Na2Te", "space_group": "Fm-3m", "share_of_atoms": 0.067, "formation_energy_eV_per_atom": -1.104, "structure_is_from": "the Materials Project"}, {"formula": "Cu", "share_of_atoms": 0.022}], "energy_above_that_mixture_meV_per_atom": 62}, "notes_on_the_results": {"notes": ["Through its 4 Te, Na shares corners with 12 Cu and 4 Ti. Through its 4 Te, Cu shares edges with 2 Ti, and corners with 4 Na and 8 Cu (Cu–Te–Cu 112°). Through its 4 Te, Ti shares edges with 6 Cu, and corners with 4 Na.", "No moments survive from a start with parallel spins.", "The band gap is indirect, from R to X. The least direct gap lies at a point near k = (0.5, 0.5, 0.17). Here k is in the reciprocal axes of the conventional cell."], "on_the_method": {"known_error": "On compounds with a large volume per atom in our tests, it missed measured formation enthalpies by 0.06 eV per atom and volumes by 1.7% on average. Its competing phases and elements may have used any of our builds. Put on one zero, their energies agreed within 0.13 meV per atom in nine of ten, but about one magnetic run in fifty ended in another state."}}, "run_times": {"relaxation_and_ground_state": ["The learned potential PET-MAD, first guess at the structure, which DFT may not use (9 atoms): 10 s on 4 vCPUs (AMD EPYC).", "r²SCAN+rVV10 single point, 3 runs (9 atoms): from 5 s (32 k-points) to 18 s (54 k-points, spin-polarised) on 4 vCPUs (Intel Xeon), summing to 37 s.", "r²SCAN+rVV10 relaxation (9 atoms, 54 k-points, 5 steps): 21 s on 4 vCPUs (Intel Xeon).", "r²SCAN+rVV10 single point with band energies, 4 runs (9 atoms, 54 k-points): from 13 s (bands at 7 k-points) to 18 s (bands at 19 k-points) on 4 vCPUs (Intel Xeon), summing to 60 s.", "r²SCAN+rVV10+SOC single point with band energies (9 atoms, 32 k-points, bands at 8 k-points): 9 s on 16 vCPUs (Intel Xeon).", "Together these used 11 vCPU-minutes."]}}